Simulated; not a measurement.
{"formula": "CuNb3O8", "space_group": "P2_1/c", "property": "Bader charges", "method": {"name": "r²SCAN, with Bader's analysis of the density", "program": "our DFT code", "known_error": "In our tests on over 100 crystals, our DFT code's and VASP's mean charges of an element differed by 0.01 e in the median, and by about 0.3 e at most, in perchlorates, where our DFT code's match a calculation with all the electrons."}, "notes": ["Sites are numbered by element in the order of the structure's list, and are given only where an element's atoms differ by 0.05 e or more.", "A Bader charge is not an oxidation state: in a salt it's usually smaller, and in an alloy it also counts how the atoms share the space.", "Our own script averages the atoms' charges, and gives any maximum of the density on a bond between two like atoms of a non-metal or metalloid to those atoms.", "The remaining notes are on the crystal's structure and ground state.", "r²SCAN binds monovalent Cu in oxides too weakly against divalent Cu and the metal, by about 0.1 eV for each Cu atom in our test against measurement. So it makes Cu₂O unstable against CuO and Cu, though the real one is stable.", "r²SCAN puts Cu's and Ag's filled d levels too high, so such a compound's gap is typically 0.8 to 1.5 eV too narrow, and can close."], "structure": {"cell": {"a": 7.523, "b": 5.047, "c": 15.314, "beta": 107.36}, "sites": [["Cu", "4e", 0.2407, 0.244, 0.0801], ["Nb", "4e", 0.0164, 0.7448, 0.1645], ["Nb", "4e", 0.2479, 0.7494, 0.4242], ["Nb", "4e", 0.4912, 0.2378, 0.3323], ["O", "4e", 0.0032, 0.0692, 0.0987], ["O", "4e", 0.085, 0.581, 0.7844], ["O", "4e", 0.1475, 0.0734, 0.4527], ["O", "4e", 0.2349, 0.6025, 0.155], ["O", "4e", 0.2782, 0.078, 0.8452], ["O", "4e", 0.3507, 0.6028, 0.5388], ["O", "4e", 0.416, 0.0725, 0.2182], ["O", "4e", 0.4585, 0.5736, 0.8995]], "relaxed_in": "r²SCAN", "starting_structure": "a calculated one from the Materials Project"}, "values": {"mean_charges_e": {"Cu": 0.98, "Nb": 2.83, "O": -1.19}, "charges_of_unlike_sites_e": {"Nb1": 2.81, "Nb2": 2.81, "Nb3": 2.88, "O1": -1.17, "O2": -1.25, "O3": -1.17, "O4": -1.16, "O5": -1.23, "O6": -1.17, "O7": -1.16, "O8": -1.18}, "mean_basin_volumes_Å3": {"Cu": 10.4, "Nb": 9.3, "O": 12.6}}, "ground_state": {"method": "r²SCAN", "program": "our DFT code", "energy_above_hull_meV_per_atom": 18, "magnetic_order": "none"}, "run_times": {"this_property": ["Our DFT code, r²SCAN single point with Bader charges (48 atoms, 64 k-points): 53 s on 16 vCPUs (Intel Xeon)."]}}